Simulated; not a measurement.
{"formula": "Cs3PtO2", "space_group": "Pnnm", "property": "Bader charges", "method": {"name": "r²SCAN+rVV10, with Bader's analysis of the density", "program": "our DFT code", "known_error": "In our tests on over 100 crystals, our DFT code's and VASP's mean charges of an element differed by 0.01 e in the median, and by about 0.3 e at most, in perchlorates, where our DFT code's match a calculation with all the electrons."}, "notes": ["A Bader charge is not an oxidation state: in a salt it's usually smaller, and in an alloy it also counts how the atoms share the space.", "Our own script averages the atoms' charges, and gives any maximum of the density on a bond between two like atoms of a non-metal or metalloid to those atoms.", "The values leave out spin–orbit coupling.", "The remaining notes are on the crystal's structure and ground state.", "Without a U, the gap in r²SCAN+rVV10 of a compound with moments on an open d shell can be several times too narrow.", "The magnetic orders were compared without spin–orbit coupling, which is strong on Pt, and can change which is lowest.", "r²SCAN+rVV10 can choose the wrong magnetic order, or give one to a crystal that really has none."], "caution": "The crystal's structure or ground state is in some doubt; see the notes after the results.", "values": {"mean_charges_e": {"Cs": 0.78, "Pt": 0.01, "O": -1.17}, "mean_basin_volumes_Å3": {"Cs": 34.7, "Pt": 33.1, "O": 15.9}}, "structure": {"cell": {"a": 6.224, "b": 11.477, "c": 4.733}, "sites": [["Cs", "2a", 0, 0, 0], ["Cs", "4g", 0.4173, 0.2291, 0], ["Pt", "2c", 0, 0.5, 0], ["O", "4g", 0.2373, 0.609, 0]], "relaxed_in": "r²SCAN+rVV10", "starting_structure": "a calculated one from the Open Quantum Materials Database"}, "ground_state": {"method": "r²SCAN+rVV10", "program": "our DFT code", "energy_above_hull_meV_per_atom": 0, "magnetic_order": "antiferromagnetic", "kind_of_order_is_decided_in_this_method": false}, "notes_on_the_results": {"notes": ["The remaining notes are on the crystal's structure and ground state.", "The magnetic order is undecided, since the lowest states are too close to rank with confidence.", "The gap depends on the order: in r²SCAN+rVV10 and on the same k-points, another state, with a net moment of 1.0 μB per formula unit, has a gap that is 0.15 eV narrower."]}, "run_times": {"this_property": ["Our DFT code, r²SCAN+rVV10 single point with Bader charges (24 atoms, 60 k-points, spin-polarised): 75 s on 16 vCPUs (Intel Xeon)."]}}